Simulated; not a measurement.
{"formula": "Ba2AuScO4", "space_group": "P4/mmm", "property": "phonon spectrum", "method": {"name": "harmonic phonons by finite displacements in r²SCAN", "program": "The DFT code for the forces and phonopy 4.13 for the interpolation, with our own scripts for the force constants and sums", "known_error": "In our tests of r²SCAN on insulators without moments, the highest optical frequency at Γ, without any longitudinal shift, was typically 1.3% from the measured one (91 crystals) and the entropy at 298 K 1.2% (62), with nine in ten within about 6 and 4%, but one soft polar mode was 30% too low."}, "notes": ["The force constants are from frozen waves at 7 distinct wavevectors, on a superlattice that is at least 11 Å across.", "The LO–TO splitting is from Born charges and ε∞ found by perturbation theory with r²SCAN.", "The optical frequencies at Γ are without the shift of the longitudinal modes.", "The sums over the modes are given whether or not the crystal survives to each temperature, and leave out anharmonicity and thermal expansion.", "An instability between the calculated wavevectors could be missed, as could a weak one to a uniform strain.", "The Debye temperature is that of a Debye spectrum with the same mean frequency, and can lie far from the usual one, which rests on the sound waves.", "The dispersion's lines are in the reciprocal axes of the conventional cell, and run from Γ up to the wave that doubles the primitive cell. A point with * is interpolated, which is least sure for the lowest branches, and can make a real mode imaginary. At ζ = 0 the longitudinal modes have their shift for that direction.", "The values leave out spin–orbit coupling.", "The remaining notes are on the crystal's structure and ground state.", "In our tests on compounds of Rh, Ir, Pd, Pt or Au with oxygen or a halogen, the gap in r²SCAN was typically 30 to 50% narrower than HSE06's, which may itself be too wide.", "With spin–orbit coupling a gap in r²SCAN is usually too narrow, so it needn't be nearer the real one than the gap without."], "values": {"has_imaginary_modes": false, "highest_frequency_cm-1": 735, "optical_frequencies_at_gamma_cm-1": [71, 71, 80, 80, 117, 145, 166, 166, 169, 169, 207, 230, 230, 242, 290, 290, 335, 518, 518, 591, 679], "highest_longitudinal_frequency_at_gamma_cm-1": 681, "frequencies_at_zone_boundary_cm-1": {"Z": [24, 24, 60, 60, 81, 81, 93, 105, 128, 128, 155, 200, 201, 201, 230, 230, 243, 289, 289, 462, 518, 518, 676, 688], "A": [54, 54, 93, 93, 98, 101, 104, 104, 112, 115, 170, 170, 181, 181, 235, 318, 318, 399, 399, 427, 520, 556, 639, 735], "R": [54, 64, 76, 77, 78, 95, 107, 113, 126, 150, 178, 213, 217, 248, 251, 280, 296, 303, 369, 459, 505, 554, 649, 698], "X": [58, 66, 73, 74, 80, 89, 90, 112, 113, 143, 191, 204, 219, 258, 265, 266, 283, 296, 362, 458, 505, 574, 612, 701], "M": [61, 61, 89, 92, 92, 95, 95, 101, 103, 119, 119, 122, 217, 230, 230, 311, 311, 399, 399, 428, 520, 568, 622, 732]}, "dispersion_cm-1": {"(ζ, 0, 0)": {"ζ = 0": [0, 0, 0, 71, 80, 80, 84, 117, 145, 166, 166, 169, 202, 207, 230, 232, 242, 290, 335, 383, 518, 591, 596, 679], "ζ = 1/8*": [13, 28, 44, 72, 79, 80, 92, 115, 139, 153, 170, 176, 212, 219, 235, 237, 251, 291, 338, 390, 518, 589, 600, 683], "ζ = 1/4*": [34, 47, 62, 74, 77, 81, 107, 113, 128, 136, 179, 189, 217, 246, 248, 252, 263, 293, 346, 413, 515, 583, 607, 694], "ζ = 3/8*": [56, 60, 66, 75, 78, 82, 98, 115, 122, 136, 187, 200, 219, 255, 260, 266, 276, 295, 356, 443, 509, 577, 611, 700], "ζ = 1/2": [58, 66, 73, 74, 80, 89, 90, 112, 113, 143, 191, 204, 219, 258, 265, 266, 283, 296, 362, 458, 505, 574, 612, 701]}, "(ζ, ζ, 0)": {"ζ = 0": [0, 0, 0, 71, 80, 80, 84, 117, 145, 166, 166, 169, 202, 207, 230, 232, 242, 290, 335, 383, 518, 591, 596, 679], "ζ = 1/8*": [20, 38, 53, 73, 76, 84, 100, 113, 133, 148, 164, 180, 217, 224, 230, 250, 260, 302, 338, 397, 518, 587, 604, 688], "ζ = 1/4*": [53, 56, 64, 82, 82, 93, 103, 110, 120, 124, 155, 184, 225, 225, 249, 286, 302, 337, 338, 422, 519, 579, 617, 710], "ζ = 3/8*": [60, 63, 82, 90, 91, 94, 100, 100, 118, 121, 134, 141, 221, 228, 241, 304, 321, 365, 381, 434, 521, 572, 622, 727], "ζ = 1/2": [61, 61, 89, 92, 92, 95, 95, 101, 103, 119, 119, 122, 217, 230, 230, 311, 311, 399, 399, 428, 520, 568, 622, 732]}, "(0, 0, ζ)": {"ζ = 0": [0, 0, 0, 71, 71, 80, 80, 132, 145, 166, 166, 169, 169, 211, 230, 230, 242, 290, 290, 463, 518, 518, 679, 681], "ζ = 1/8*": [7, 7, 29, 70, 70, 80, 80, 130, 147, 153, 153, 181, 181, 210, 230, 230, 242, 290, 290, 463, 518, 518, 678, 683], "ζ = 1/4*": [14, 14, 55, 66, 66, 80, 80, 124, 140, 140, 150, 192, 192, 206, 230, 230, 242, 290, 290, 463, 518, 518, 677, 685], "ζ = 3/8*": [21, 21, 62, 62, 79, 81, 81, 114, 131, 131, 153, 199, 199, 202, 230, 230, 243, 289, 289, 462, 518, 518, 676, 687], "ζ = 1/2": [24, 24, 60, 60, 81, 81, 93, 105, 128, 128, 155, 200, 201, 201, 230, 230, 243, 289, 289, 462, 518, 518, 676, 688]}}, "density_of_states": {"bin_width_cm-1": 40, "percent_of_modes": [1, 15, 20, 8, 6, 11, 6, 6, 5, 3, 3, 1, 4, 2, 2, 3, 2, 3, 1]}, "mean_frequency_cm-1": 252, "mean_frequency_by_element_cm-1": {"Ba": 100, "Au": 95, "Sc": 292, "O": 358}, "debye_temperature_of_the_mean_frequency_K": 483, "widest_gap_cm-1": 42, "branch_groups": [{"branches": 20, "range_cm-1": [0, 463], "kinetic_energy_percent": {"O": 41, "Ba": 30, "Au": 15, "Sc": 14}}, {"branches": 4, "range_cm-1": [505, 735], "kinetic_energy_percent": {"O": 95}}], "zero_point_energy_meV_per_atom": 46.9, "vibrational_free_energy_meV_per_atom": {"50 K": 46, "100 K": 43, "200 K": 26, "298 K": 0, "600 K": -119, "1000 K": -335}, "vibrational_entropy_J_per_K_mol_atoms": {"50 K": 3.7, "100 K": 10.4, "200 K": 21.3, "298 K": 29.4, "600 K": 45.3, "1000 K": 57.7}, "isochoric_heat_capacity_J_per_K_mol_atoms": {"50 K": 6.7, "100 K": 12.7, "200 K": 18.7, "298 K": 21.3, "600 K": 23.8, "1000 K": 24.5}, "isochoric_specific_heat_at_298_K_J_per_g_K": 0.294, "mean_on_site_force_constant_N_per_m": {"Ba": 95, "Au": 207, "Sc": 259, "O": 154}, "rms_displacement_along_one_axis_at_298_K_Å": {"Ba": 0.089, "Au": 0.093, "Sc": 0.074, "O": 0.108}, "rms_displacement_along_one_axis_at_0_K_Å": {"Ba": 0.037, "Au": 0.035, "Sc": 0.04, "O": 0.064}, "rms_displacement_by_axis_at_298_K_Å": {"Ba": {"c": 0.082, "perpendicular to c": 0.092}, "Au": {"c": 0.07, "perpendicular to c": 0.103}, "Sc": {"c": 0.09, "perpendicular to c": 0.065}, "O": {"c": 0.097, "perpendicular to c": 0.112}}}, "structure": {"cell": {"a": 4.127, "c": 8.333}, "sites": [["Ba", "2g", 0, 0, 0.2758], ["Au", "1c", 0.5, 0.5, 0], ["Sc", "1d", 0.5, 0.5, 0.5], ["O", "2e", 0, 0.5, 0.5], ["O", "2h", 0.5, 0.5, 0.2393]], "relaxed_in": "r²SCAN", "starting_structure": "a calculated one, made by putting other elements into a structure from the Materials Project or the Crystallography Open Database and relaxing it with the learned potential PET-OMat"}, "ground_state": {"method": "r²SCAN", "program": "dft", "energy_above_hull_meV_per_atom": 0, "magnetic_order": "none"}, "notes_on_the_results": {"notes": ["The zone's boundary is listed only where a wave doubles the cell. The softest mode there has 69% of its kinetic energy on Ba, 19% on O and 12% on Sc, and moves the atoms mostly perpendicular to c. O moves furthest."]}, "run_times": {"this_property": ["r²SCAN single point, 38 runs: from 8 s (8 atoms, 256 k-points) to 10 min (32 atoms, 64 k-points) on 4 vCPUs, summing to 57 min.", "r²SCAN DFPT permittivity and Born charges with their ground state (8 atoms, 100 k-points, further k-points of its own for the field's response): 26 s on 4 vCPUs (AMD EPYC 9R14).", "phonopy, phonon spectrum and thermal properties from given force constants (8 atoms): 1 s on 4 vCPUs (Intel Xeon).", "phonopy, phonon density of states from given force constants (8 atoms): 2 s on 4 vCPUs (AMD EPYC).", "phonopy, phonon dispersion from given force constants (8 atoms): 1 s on 4 vCPUs (Intel Xeon).", "Together these used 3.9 vCPU-hours."]}}